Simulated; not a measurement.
{"material": "amorphous In₄₁Sn₃₅Ga₂₄ oxide", "family": "amorphous oxide semiconductors", "design": {"base": "In", "second": "Ga", "second_percent": 24, "third": "Sn", "third_percent": 35, "fourth": null, "fourth_percent": 0}, "nominal_atomic_percent": {"Ga": 8.97, "In": 15.33, "O": 62.62, "Sn": 13.08}, "method": "One cell of this glass, which learned potentials quenched from the melt and DFT then relaxed. One cell's values scatter about the glass's. Springs kept the hot anions from pairing. So fast a quench leaves more disorder than a real glass has, and the composition may really crystallise or unmix. VASP then calculated the cells in r²SCAN+rVV10 at one k-point, without spin. A cell counts as relaxed if no force is over 0.15 eV/Å. A learned potential proposes how the ions follow a strain or a field, and directions in which it slides are pinned. That can leave one cell's modulus a fifth too high. The moduli are Voigt's averages, an upper bound. Neighbours are counted within 1.32 times the cation's usual distance to its three nearest anions, and their means are over the cations. The mean bond length averages each kind of bond's median. The formation energy is from the elements' crystals and molecules, whose runs had their own cutoff and k-meshes, with no correction. The electrons' responses are plain r²SCAN's. ε∞ is from our DFT code, by perturbation theory on a 3×3×3 mesh, with the cells as VASP had relaxed them. The ions' part of κ is VASP's, with Born charges from a finite field at one k-point. The spectrum is VASP's, of independent electrons on a 3×3×3 mesh, with the empty bands raised by HSE06's shift. Tauc's line is fitted where α is 30,000 to 200,000 per cm, and no gap is given where it ends well below the cells' lowest transitions. The index is at 633 nm, from our DFT code's ε∞, with that spectrum's dispersion.", "check_against_measurements": {"summary": "Against measurements on dense films and bulk glasses of oxides and oxynitrides, this method's mean error, and its root-mean-square error in a change, were: density 1% low and 5% (45 cases); Young's modulus 18% low and 21% (29 cases); index 1% high and 3% (34 cases); dielectric constant κ 3% low and 37% (76 cases); Tauc gap 13% low and 23% (31 cases, and 1 with no value). Over amorphous materials of all sorts, they were 1% high and 2% for 50 bond lengths, and 1% high and 13% for 53 coordination numbers. No formation energy or thermal conductivity was compared. Those cases had ε∞ from VASP's finite field at one k-point, so the index and κ with our DFT code's ε∞ haven't been compared with measurements.", "properties": {"density": {"bar": "met", "least_change_taken_as_resolved": "12%"}, "Young's modulus": {"bar": "missed, with an error in a change of 21% (23% among films), against a bar of 11% and 64% for predicting no change", "least_change_taken_as_resolved": "26%"}, "refractive index": {"bar": "missed, with an error in a change of 4.1% among films, against a bar of 3.5% and 19% for predicting no change", "least_change_taken_as_resolved": "7%"}, "dielectric constant κ": {"bar": "missed, with an error in a change of 37% (45% among films), against a bar of 15% and 90% for predicting no change", "least_change_taken_as_resolved": "57%"}, "mean bond length": {"bar": "missed, with an error in a change of 2.7% among films, against a bar of 2% and 22% for predicting no change", "least_change_taken_as_resolved": "4%"}, "mean coordination number": {"bar": "missed, with an error in a change of 13% (15% among films), against a bar of 10% and 69% for predicting no change", "least_change_taken_as_resolved": "17%"}}}, "atoms_in_the_cell": {"Ga": 9, "In": 15, "O": 62, "Sn": 13}, "density_g_per_cm3": 6.631, "youngs_modulus_gpa": 126.445, "mean_coordination": 5.595, "mean_bond_length_angstrom": 2.074, "formation_energy_ev_per_atom": -1.837, "static_dielectric_constant": 15.386, "refractive_index": 2.14, "bulk_modulus_gpa": 119.617, "shear_modulus_gpa": 47.758, "electronic_dielectric_constant": 4.346, "hse06_gap_between_levels_at_gamma_ev": 2.285, "failures": [], "structure_from_the_learned_potential": {"cubic_cell_side_angstrom": 10.721, "positions_angstrom": {"Ga": [[3.98, 6.78, 3.152], [5.084, 3.695, 2.455], [8.282, 7.433, 4.161], [0.075, 9.028, 5.997], [7.972, 10.468, 6.438], [1.279, 3.704, 4.948], [5.774, 1.453, 0.796], [3.473, 2.674, 7.479], [5.53, 7.639, 6.076]], "In": [[5.503, 1.67, 5.497], [2.785, 1.159, 2.584], [9.049, 3.345, 6.433], [0.907, 9.202, 2.256], [3.992, 7.065, 8.84], [6.392, 4.935, 7.918], [2.795, 10.197, 5.294], [10.05, 1.122, 4.001], [0.296, 1.254, 7.596], [0.993, 9.028, 9.089], [6.079, 6.027, 0.473], [3.01, 2.963, 10.412], [8.265, 3.805, 2.948], [8.03, 9.819, 1.338], [4.418, 10.617, 8.426]], "O": [[10.593, 3.297, 8.015], [10.697, 8.005, 7.564], [0.206, 0.276, 9.486], [5.132, 3.401, 4.256], [8.618, 8.176, 0.183], [5.146, 5.357, 9.527], [7.597, 10.454, 10.027], [5.213, 3.424, 6.882], [2.47, 4.627, 0.903], [9.808, 7.283, 5.294], [4.262, 0.503, 3.919], [0.786, 5.276, 6.078], [3.068, 1.545, 8.898], [10.162, 7.769, 2.861], [4.628, 9.033, 5.282], [7.343, 7.722, 5.757], [7.468, 6.724, 8.602], [9.958, 5.695, 8.7], [4.687, 6.174, 6.993], [6.854, 0.178, 4.978], [6.42, 0.221, 2.047], [6.697, 3.112, 1.828], [0.187, 2.311, 5.592], [2.716, 4.062, 8.582], [8.354, 9.107, 7.667], [5.277, 6.415, 4.541], [7.479, 8.744, 3.121], [8.718, 2.143, 10.418], [8.177, 5.949, 2.945], [0.72, 8.227, 0.291], [1.275, 0.103, 3.756], [8.13, 5.241, 0.377], [8.841, 1.237, 7.357], [0.194, 4.799, 3.639], [6.331, 0.592, 7.529], [4.91, 5.472, 2.076], [6.008, 8.124, 0.106], [2.823, 3.52, 5.963], [7.848, 3.496, 8.39], [2.091, 7.202, 2.5], [0.085, 5.61, 1.027], [4.879, 10.714, 10.534], [8.079, 5.198, 6.403], [0.181, 3.418, 10.598], [4.207, 2.379, 1.433], [2.624, 10.069, 1.462], [9.939, 10.674, 1.783], [1.9, 6.556, 9.094], [3.807, 0.92, 6.559], [9.522, 10.208, 5.297], [2.825, 5.726, 4.334], [8.377, 2.574, 4.601], [1.598, 1.88, 1.003], [5.43, 8.571, 8.012], [1.279, 10.279, 6.889], [3.689, 7.17, 0.279], [2.027, 2.994, 3.369], [3.102, 9.087, 9.196], [5.901, 2.306, 9.914], [4.663, 8.462, 2.539], [9.955, 2.596, 2.285], [1.504, 8.402, 4.95]], "Sn": [[4.294, 4.835, 5.432], [5.758, 9.774, 3.667], [9.227, 4.105, 9.758], [7.155, 8.636, 9.223], [4.147, 9.085, 0.628], [0.899, 6.602, 4.264], [8.895, 6.962, 7.172], [10.456, 1.39, 0.385], [1.82, 6.535, 0.501], [7.442, 1.49, 8.957], [9.243, 6.733, 1.346], [1.053, 5.039, 8.034], [0.875, 3.814, 1.894]]}}, "structure_relaxed_by_dft": {"cubic_cell_side_angstrom": 10.695, "positions_angstrom": {"Ga": [[3.974, 6.773, 3.151], [5.053, 3.683, 2.431], [8.27, 7.418, 4.145], [0.085, 9.01, 5.99], [7.961, 10.434, 6.426], [1.28, 3.687, 4.932], [5.76, 1.468, 0.764], [3.481, 2.663, 7.457], [5.527, 7.631, 6.072]], "In": [[5.538, 1.676, 5.473], [2.777, 1.154, 2.578], [9.041, 3.336, 6.415], [0.896, 9.178, 2.265], [3.981, 7.035, 8.824], [6.381, 4.929, 7.91], [2.795, 10.179, 5.283], [10.012, 1.111, 3.999], [0.356, 1.267, 7.622], [0.98, 9.001, 9.084], [6.072, 6.036, 0.489], [2.975, 2.927, 10.368], [8.223, 3.789, 2.943], [7.996, 9.794, 1.33], [4.384, 10.591, 8.388]], "O": [[10.59, 3.294, 8.004], [0.001, 7.966, 7.551], [0.165, 0.256, 9.484], [5.138, 3.397, 4.237], [8.602, 8.163, 0.159], [5.145, 5.354, 9.519], [7.566, 10.449, 10.005], [5.224, 3.409, 6.868], [2.466, 4.603, 0.901], [9.801, 7.253, 5.283], [4.26, 0.513, 3.905], [0.785, 5.262, 6.071], [2.916, 1.512, 8.83], [10.113, 7.759, 2.863], [4.6, 8.999, 5.253], [7.345, 7.732, 5.75], [7.455, 6.708, 8.586], [9.939, 5.687, 8.69], [4.664, 6.157, 6.981], [6.853, 0.158, 4.946], [6.375, 0.213, 2.02], [6.673, 3.09, 1.788], [0.183, 2.299, 5.577], [2.745, 4.071, 8.567], [8.369, 9.083, 7.668], [5.297, 6.394, 4.531], [7.436, 8.704, 3.088], [8.674, 2.146, 10.41], [8.157, 5.926, 2.934], [0.706, 8.198, 0.308], [1.267, 0.106, 3.755], [8.108, 5.234, 0.377], [8.85, 1.237, 7.342], [0.194, 4.789, 3.631], [6.332, 0.571, 7.493], [4.888, 5.466, 2.07], [5.998, 8.131, 0.114], [2.826, 3.514, 5.947], [7.839, 3.497, 8.369], [2.072, 7.178, 2.506], [0.078, 5.586, 1.019], [4.835, 0.015, 10.48], [8.071, 5.19, 6.387], [0.188, 3.402, 10.566], [4.179, 2.37, 1.405], [2.611, 10.038, 1.464], [9.894, 10.647, 1.803], [1.893, 6.534, 9.086], [3.833, 0.925, 6.531], [9.497, 10.162, 5.267], [2.827, 5.718, 4.344], [8.315, 2.556, 4.599], [1.578, 1.853, 1.001], [5.423, 8.552, 7.984], [1.29, 10.261, 6.885], [3.684, 7.156, 0.288], [2.04, 2.993, 3.353], [3.088, 9.058, 9.171], [5.842, 2.304, 9.823], [4.64, 8.45, 2.528], [9.919, 2.595, 2.292], [1.524, 8.38, 4.95]], "Sn": [[4.302, 4.825, 5.419], [5.737, 9.751, 3.648], [9.204, 4.104, 9.749], [7.147, 8.624, 9.198], [4.132, 9.077, 0.617], [0.902, 6.581, 4.278], [8.89, 6.944, 7.162], [10.405, 1.378, 0.4], [1.82, 6.511, 0.512], [7.428, 1.497, 8.916], [9.225, 6.728, 1.337], [1.061, 5.025, 8.023], [0.872, 3.805, 1.891]]}}, "run_times": ["r²SCAN response to a field in our DFT code, 4 runs (99 atoms): 26 to 31 s each on one H100."]}